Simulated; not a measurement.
{"material": "amorphous SiO₂/largely crystalline HfO₂ with an oxide layer of 75% Mg and 25% W", "family": "dipole layers between amorphous silica and largely crystalline hafnia", "design": {"dopant": "Mg", "codopant": "W", "share": 25}, "added_cations_1e14_per_cm2": {"Mg": 5.44, "W": 1.81}, "method": "Learned potentials made this structure. NEP89 quenched the two films, and PET-MAD relaxed them, and then, with every mass set to 25 u, melted the middle of the stack at 5000 K, held it at 3200 K for 4.5 ps, cooled it to 1400 K in 9 ps and then to 100 K, and relaxed it. r²SCAN at 500 eV (PAW, Γ point, dipole correction) then relaxed it for up to 12 steps, towards 0.12 eV/Å. Atoms tagged 0 stayed where the potentials put them, and those tagged 2 moved as one body. The undoped stacks' and crystalline oxides' values were calculated beforehand in the DFT code, with the same PAW files. A threshold shift is the vacuum step of a blank, which is the same stack with a layer of HfO₂, less this stack's.", "check_against_measurements": "This method missed its check: for six elements, differences between mean shifts were 0.32 V off, where 0.25 was allowed and predicting no change gives 0.44. That supports a large change's direction, and not its size. The other quantities are unchecked. No measured shift was compared for W.", "limits": "There is no silicon channel, gate metal or fixed charge, and the layer was put at the interface by hand. The potentials have no explicit long-range electrostatics. PET-MAD's energies favour large dipoles more than r²SCAN's do, so it probably exaggerates differences between layers. The slab's free faces can set its gap. The melt's height is fixed by an assumed volume for each oxide, which the added thickness mostly repeats.", "note": "This is one small glass. Its step scatters from glass to glass by 0.6 to 1.2 V, depending on the layer, so only the mean of many is a prediction. A state's shares are as the DFT code divides it among the atoms, and another division would give other shares.", "zero_of_the_shifts": "The blank only adds HfO₂ to HfO₂, which should shift nothing, yet its vacuum step lies 0.26 ± 0.05 V from that of the stack with no layer, for an unknown cause. So the zero of these shifts is unsure by about that much, and those from the blank were mostly more negative than the measured ones. This layer's mean shift is negative from the blank and positive from the stack with no layer, so the calculation doesn't show which way it moves a threshold.", "threshold_shift_of_all_cells_V": {"mean": -0.252, "standard_error": 0.067, "cells": 127, "mean_from_the_stack_with_no_layer": 0.016}, "r2SCAN": {"vacuum_step_hafnia_less_silica_eV": -0.619, "slab_gap_eV": 3.326, "highest_filled_state_shares": {"O": 0.95, "Si": 0.0, "Hf": 0.04, "W": 0.0, "Mg": 0.0}, "lowest_empty_state_shares": {"O": 0.36, "Si": 0.0, "Hf": 0.07, "W": 0.57, "Mg": 0.0}, "threshold_shift_V": -1.304, "largest_force_left_eV_per_angstrom": 0.344, "dopants": {"Mg": {"effective_coordination_number": 4.04, "oxygen_bond_angstrom": 1.98, "share_of_its_oxygens_on_Si": 0.57, "share_of_its_oxygens_on_Hf": 0.52}, "W": {"effective_coordination_number": 5.0, "oxygen_bond_angstrom": 1.862, "share_of_its_oxygens_on_Si": 0.0, "share_of_its_oxygens_on_Hf": 0.9}}, "Si_O_Si_bridges": 40, "oxygens_on_one_Si": 15, "O_O_bonds": 0}, "structure_from_the_learned_potentials": {"cell_angstrom": [10.5, 10.5, 29.0], "elements": "O O O O O Si O Si O O O O Si O Si O Si O Si O O O O Si O Si Si Si O Si O O O Si O Si Si O Si Si O O Si O O Si O Si O O O O O O O Si Si O O O O Si O O O O O O Si O O Si O O O O Hf O Hf Hf Hf Hf O O O O O O O Hf O O O O O O Hf O Hf Hf O O O O O O Hf O O O O Hf O Hf O O O Hf O Hf O O O O Hf O O O O O Hf Hf Hf O O Hf Hf O O Hf O Hf Hf Hf O O W O O O Mg Mg W O O Mg O O O O Mg Mg Mg O", "tags": "11101000101010011001111111101001000111111101001000110011101000000100001011211122222121222121112122121111212211212121222222112212221211111211211211111111111111111111", "positions_angstrom": [[4.374, 1.663, 10.384], [2.413, 7.756, 10.126], [6.292, 6.059, 12.798], [7.817, 4.798, 8.177], [0.232, 3.816, 12.46], [1.522, 1.25, 6.426], [5.402, 3.393, 7.92], [4.64, 0.647, 6.557], [0.04, 1.178, 11.78], [2.52, 8.545, 5.606], [3.926, 4.245, 10.005], [1.077, 5.396, 6.907], [4.587, 0.309, 9.611], [9.558, 6.74, 8.138], [8.636, 4.002, 7.021], [6.618, 8.28, 11.862], [1.179, 7.66, 14.364], [3.071, 0.876, 6.312], [10.462, 2.067, 8.78], [2.464, 2.688, 11.826], [9.384, 1.147, 9.491], [7.586, 6.541, 10.181], [1.299, 1.662, 13.949], [0.19, 4.739, 14.125], [2.634, 3.059, 19.298], [9.023, 1.106, 11.1], [1.039, 2.224, 12.476], [1.106, 8.886, 6.324], [8.642, 6.712, 12.758], [4.436, 5.568, 5.925], [0.708, 10.421, 5.863], [0.657, 3.105, 9.927], [4.964, 9.688, 5.924], [10.241, 6.297, 6.719], [1.336, 2.779, 5.821], [6.751, 9.895, 11.544], [2.314, 6.912, 11.518], [2.138, 7.258, 15.625], [3.908, 2.988, 11.09], [5.648, 3.737, 15.416], [3.767, 6.482, 12.063], [9.574, 5.08, 10.189], [2.011, 4.146, 6.453], [0.27, 7.689, 18.029], [1.316, 8.785, 7.95], [4.153, 4.334, 8.405], [1.469, 4.204, 14.794], [5.995, 3.208, 6.396], [0.04, 7.7, 5.941], [4.352, 5.691, 7.546], [0.134, 6.369, 14.169], [8.091, 2.237, 11.672], [7.597, 3.036, 6.29], [9.241, 5.176, 6.051], [3.117, 10.127, 9.588], [0.369, 4.43, 10.83], [7.378, 6.807, 11.795], [9.753, 3.099, 7.762], [9.18, 4.374, 14.592], [5.626, 4.54, 5.531], [3.855, 8.33, 7.845], [4.02, 8.399, 6.215], [4.667, 7.1, 5.479], [5.421, 1.825, 5.792], [1.115, 1.322, 7.971], [5.783, 9.941, 10.221], [2.792, 3.655, 7.806], [5.012, 0.698, 8.142], [2.661, 8.774, 8.867], [3.067, 4.83, 5.411], [5.022, 3.32, 12.167], [8.626, 5.834, 9.107], [0.54, 0.014, 17.766], [5.68, 3.061, 19.331], [2.282, 2.026, 23.588], [1.726, 7.756, 12.796], [4.096, 9.521, 19.501], [5.862, 0.19, 16.077], [7.532, 8.424, 23.161], [2.281, 5.838, 22.065], [0.532, 8.425, 23.163], [0.532, 3.174, 23.163], [7.532, 6.951, 21.773], [9.412, 0.29, 19.889], [0.531, 9.676, 21.578], [9.179, 8.272, 19.72], [0.533, 1.702, 21.773], [5.783, 7.279, 23.587], [0.532, 4.426, 21.58], [8.043, 6.207, 14.683], [9.28, 9.718, 23.534], [7.618, 8.114, 17.886], [0.545, 9.118, 14.752], [4.293, 4.142, 14.631], [9.281, 2.026, 23.586], [2.26, 5.543, 19.985], [4.033, 8.424, 23.164], [7.531, 1.701, 21.772], [5.891, 1.534, 17.943], [5.781, 5.838, 22.065], [7.031, 8.022, 15.034], [9.485, 5.685, 19.675], [5.782, 5.542, 19.992], [4.87, 8.213, 17.027], [2.282, 7.277, 23.589], [7.511, 5.656, 18.166], [5.781, 0.588, 22.062], [9.282, 7.277, 23.588], [5.832, 0.369, 19.936], [5.691, 8.342, 19.571], [4.03, 4.424, 21.582], [0.518, 9.268, 19.413], [7.531, 9.675, 21.577], [0.656, 0.467, 15.525], [4.03, 9.674, 21.58], [0.524, 2.597, 18.112], [2.279, 9.719, 23.537], [2.281, 0.589, 22.063], [0.532, 6.952, 21.774], [9.282, 0.589, 22.062], [5.782, 2.028, 23.588], [5.781, 4.47, 23.539], [5.045, 2.952, 16.718], [9.191, 3.106, 19.674], [7.532, 3.173, 23.163], [4.032, 1.702, 21.774], [6.621, 5.076, 15.558], [4.031, 6.95, 21.777], [7.53, 4.425, 21.58], [2.279, 4.468, 23.54], [7.437, 4.115, 19.416], [9.282, 5.838, 22.064], [7.437, 9.457, 19.505], [2.162, 0.202, 19.937], [7.7, 2.828, 17.607], [2.186, 1.414, 18.264], [4.045, 4.502, 19.48], [9.281, 4.467, 23.536], [2.498, 8.357, 18.935], [9.277, 1.574, 18.249], [5.782, 9.719, 23.536], [0.63, 4.225, 19.374], [2.19, 6.741, 17.567], [4.032, 3.173, 23.164], [0.978, 5.217, 17.713], [7.57, 0.331, 18.059], [5.616, 9.0, 15.626], [9.107, 6.609, 16.391], [4.439, 8.838, 14.312], [4.07, 0.526, 18.131], [2.806, 2.95, 15.155], [4.993, 7.764, 12.814], [8.989, 6.928, 18.194], [9.525, 1.424, 16.043], [6.144, 0.226, 12.73], [6.503, 2.125, 12.773], [3.984, 5.806, 17.943], [1.464, 5.572, 11.108], [2.289, 1.392, 16.251], [6.654, 2.723, 14.625], [8.314, 2.904, 15.608], [5.772, 6.796, 18.304], [4.682, 5.004, 12.956], [8.33, 10.13, 11.235]]}, "structure_after_r2SCAN": {"cell_angstrom": [10.5, 10.5, 29.0], "elements": "O O O O O Si O Si O O O O Si O Si O Si O Si O O O O Si O Si Si Si O Si O O O Si O Si Si O Si Si O O Si O O Si O Si O O O O O O O Si Si O O O O Si O O O O O O Si O O Si O O O O Hf O Hf Hf Hf Hf O O O O O O O Hf O O O O O O Hf O Hf Hf O O O O O O Hf O O O O Hf O Hf O O O Hf O Hf O O O O Hf O O O O O Hf Hf Hf O O Hf Hf O O Hf O Hf Hf Hf O O W O O O Mg Mg W O O Mg O O O O Mg Mg Mg O", "tags": "11101000101010011001111111101001000111111101001000110011101000000100001011211122222121222121112122121111212211212121222222112212221211111211211211111111111111111111", "positions_angstrom": [[4.382, 1.698, 10.34], [2.539, 7.654, 10.022], [6.396, 6.06, 12.746], [7.817, 4.798, 8.177], [0.284, 3.727, 12.358], [1.522, 1.25, 6.426], [5.402, 3.393, 7.92], [4.64, 0.647, 6.557], [0.12, 1.118, 11.651], [2.52, 8.545, 5.606], [4.017, 4.289, 9.996], [1.077, 5.396, 6.907], [4.585, 0.323, 9.613], [9.558, 6.74, 8.138], [8.636, 4.002, 7.021], [6.622, 8.293, 11.833], [1.488, 7.489, 14.152], [3.071, 0.876, 6.312], [10.462, 2.067, 8.78], [2.525, 2.807, 11.71], [9.345, 1.177, 9.468], [7.633, 6.592, 10.166], [1.6, 1.467, 13.636], [0.295, 4.619, 13.986], [3.083, 2.893, 18.827], [9.061, 1.08, 11.083], [1.145, 2.172, 12.294], [1.106, 8.886, 6.324], [8.748, 6.831, 12.714], [4.436, 5.568, 5.925], [0.708, 10.421, 5.863], [0.686, 3.084, 9.886], [4.964, 9.688, 5.924], [10.241, 6.297, 6.719], [1.336, 2.779, 5.821], [6.792, 9.911, 11.581], [2.446, 6.795, 11.389], [2.507, 7.029, 15.332], [4.0, 3.037, 11.056], [5.766, 3.937, 15.513], [3.866, 6.261, 11.943], [9.563, 5.035, 10.171], [2.011, 4.146, 6.453], [0.771, 7.611, 17.542], [1.316, 8.785, 7.95], [4.153, 4.334, 8.405], [1.389, 3.85, 14.749], [5.995, 3.208, 6.396], [0.04, 7.7, 5.941], [4.352, 5.691, 7.546], [0.583, 6.171, 13.734], [8.182, 2.21, 11.748], [7.597, 3.036, 6.29], [9.241, 5.176, 6.051], [3.123, 10.116, 9.613], [0.385, 4.409, 10.776], [7.457, 6.863, 11.778], [9.753, 3.099, 7.762], [9.236, 4.44, 14.401], [5.626, 4.54, 5.531], [3.855, 8.33, 7.845], [4.02, 8.399, 6.215], [4.667, 7.1, 5.479], [5.421, 1.825, 5.792], [1.115, 1.322, 7.971], [5.778, 10.011, 10.296], [2.792, 3.655, 7.806], [5.012, 0.698, 8.142], [2.661, 8.774, 8.867], [3.067, 4.83, 5.411], [5.096, 3.282, 12.173], [8.626, 5.834, 9.107], [0.975, -0.14, 17.311], [6.304, 2.764, 19.194], [2.813, 1.79, 23.071], [2.035, 7.795, 12.609], [4.58, 9.29, 18.95], [6.202, 0.452, 15.662], [8.063, 8.188, 22.644], [2.811, 5.602, 21.549], [1.062, 8.189, 22.647], [1.063, 2.937, 22.646], [8.063, 6.715, 21.256], [9.933, 0.042, 19.413], [1.062, 9.439, 21.062], [9.685, 8.006, 19.218], [1.063, 1.466, 21.257], [6.313, 7.043, 23.07], [1.063, 4.189, 21.064], [8.15, 6.283, 14.596], [9.81, 9.482, 23.018], [7.989, 7.563, 17.603], [0.806, 8.905, 14.549], [4.368, 4.071, 14.693], [9.811, 1.79, 23.07], [2.751, 5.339, 19.381], [4.563, 8.188, 22.648], [8.061, 1.465, 21.256], [6.404, 1.34, 17.714], [6.312, 5.601, 21.548], [7.22, 8.197, 14.815], [9.913, 5.459, 19.364], [6.403, 5.32, 19.338], [5.238, 8.55, 16.8], [2.812, 7.041, 23.073], [8.482, 5.132, 17.425], [6.311, 0.352, 21.546], [9.812, 7.041, 23.072], [6.345, 0.086, 19.442], [6.12, 8.071, 19.162], [4.56, 4.187, 21.065], [0.998, 9.094, 18.961], [8.062, 9.438, 21.061], [0.988, 0.256, 15.204], [4.56, 9.438, 21.063], [0.989, 2.414, 17.595], [2.81, 9.483, 23.021], [2.811, 0.352, 21.547], [1.062, 6.716, 21.257], [9.812, 0.353, 21.545], [6.312, 1.792, 23.071], [6.311, 4.233, 23.023], [5.405, 3.225, 16.944], [9.739, 2.837, 19.252], [8.062, 2.937, 22.647], [4.562, 1.465, 21.258], [6.537, 5.411, 15.578], [4.562, 6.714, 21.26], [8.06, 4.188, 21.063], [2.809, 4.232, 23.024], [8.022, 3.903, 18.963], [9.812, 5.602, 21.548], [7.891, 9.096, 19.022], [2.647, -0.003, 19.434], [8.118, 2.522, 17.281], [2.662, 1.238, 17.803], [4.653, 4.205, 18.87], [9.812, 4.231, 23.02], [2.947, 8.134, 18.545], [9.752, 1.321, 17.809], [6.313, 9.483, 23.02], [1.092, 3.972, 18.922], [2.569, 6.495, 17.315], [4.562, 2.937, 22.648], [1.003, 5.194, 17.363], [8.046, -0.004, 17.598], [5.833, 9.253, 15.27], [9.581, 6.772, 15.865], [4.54, 8.918, 14.087], [4.546, 0.453, 17.747], [2.904, 2.746, 14.724], [4.949, 7.689, 12.669], [9.608, 6.632, 17.751], [9.86, 1.276, 15.613], [6.287, 0.242, 12.821], [6.587, 2.169, 12.852], [4.436, 5.695, 17.476], [1.489, 5.54, 10.983], [2.744, 1.123, 15.808], [6.794, 3.003, 14.642], [8.596, 2.803, 15.355], [6.227, 6.584, 17.718], [4.843, 4.953, 13.021], [8.359, 10.112, 11.21]]}, "run_times": ["melt and quench of 2 cells with the learned potential PET-MAD, 64 runs (164 atoms): 1,999 to 5,488 s each on 4 vCPUs (AMD EPYC, Intel Xeon).", "r²SCAN relaxation, 128 runs (164 atoms): 104 to 896 s each on 16 vCPUs (AMD EPYC, Intel Xeon).", "HSE06 single point, 4 runs (164 atoms): 408 to 715 s each on 16 vCPUs (AMD EPYC, Intel Xeon)."]}